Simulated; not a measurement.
{"formula": "La4Pd10In21", "space_group": "C2/m", "property": "surface energy and work function", "of": {"face": "(0 0 1)", "termination": "half a plane of In, with In at 0.72 Å beneath it as cut"}, "method": {"name": "r²SCAN on a slab", "program": "dft", "known_error": "In our r²SCAN tests, work functions were 0.2 eV too low on average and up to 0.7 (37 faces of 16 crystals), and five elements' mean surface energies within 21% of measurement; compounds' are untested."}, "notes": ["The surface stress is rough: in our test on one face of a metal, it went from 0.8 to 1.9 N/m with the mesh and the thickness.", "The cut leaves half of one plane on each side, and a face that ends in a whole plane can have very different values.", "The slab is bare and stoichiometric. A learned potential (PET-OMat) chose its cut and starting positions, from which r²SCAN relaxed it. A reconstruction may have been missed, and no other thickness was tried."], "structure": {"cell": {"a": 23.424, "b": 4.557, "c": 17.355, "beta": 124.7}, "sites": [["La", "4i", 0.2708, 0, 0.6748], ["La", "4i", 0.3784, 0, 0.1676], ["Pd", "4i", 0.005, 0, 0.6867], ["Pd", "4i", 0.154, 0, 0.3884], ["Pd", "4i", 0.2502, 0, 0.8847], ["Pd", "4i", 0.366, 0, 0.3961], ["Pd", "4i", 0.4755, 0, 0.8899], ["In", "2a", 0, 0, 0], ["In", "4i", 0.0416, 0, 0.8685], ["In", "4i", 0.1013, 0, 0.4965], ["In", "4i", 0.1146, 0, 0.204], ["In", "4i", 0.1288, 0, 0.6957], ["In", "4i", 0.2018, 0, 0.0015], ["In", "4i", 0.2502, 0, 0.2066], ["In", "4i", 0.3, 0, 0.4971], ["In", "4i", 0.3843, 0, 0.9482], ["In", "4i", 0.4355, 0, 0.7037], ["In", "4i", 0.4917, 0, 0.408]], "relaxed_in": "r²SCAN", "starting_structure": "a measured one from the Crystallography Open Database", "slab": {"atoms": 70, "thickness_A": 14.3, "surface_cell": {"a": 9.11, "b": 11.93, "gamma": 101.0}}}, "values": {"surface_energy_J_per_m2": 1.01, "work_function_eV": 4.17, "tensile_surface_stress_averaged_over_directions_N_per_m": 1.1, "outer_atoms_move_out_from_slab_middle_A": {"In": {"least": -0.29, "greatest": 0.33}}}, "ground_state": {"method": "r²SCAN", "program": "dft", "energy_above_hull_meV_per_atom": 0, "magnetic_order": "none"}, "notes_on_the_results": {"notes": ["The cut breaks 22.5 In–In (2.95 to 3.47 Å), 11.2 La–In (3.32 to 3.89 Å) and 11.2 Pd–In (2.81 to 2.86 Å) bonds per nm², for the two new faces together.", "Another cut of this face gives 1.05 J/m², as the mean of its two sides."]}, "run_times": {"this_property": ["The learned potential PET-OMat, first guess at the structure, which DFT may not use (35 atoms): 11 s on 4 vCPUs (Intel Xeon).", "The learned potential PET-OMat, screening and relaxations of candidate slabs, 4 runs: from 77 s (at most 112 atoms, 1 face) to 6.0 min (at most 112 atoms, 12 faces) on 16 vCPUs, summing to 11 min.", "r²SCAN relaxation in a fixed cell, 4 runs (cell with vacuum): from 56 s (35 atoms, 24 k-points, 5 steps) to 4.5 min (70 atoms, 16 k-points, 9 steps) on 16 vCPUs (AMD EPYC), summing to 12 min.", "r²SCAN single point, 8 runs: from 48 s (35 atoms, 48 k-points, cell with vacuum) to 5.0 min (35 atoms, 288 k-points) on 16 vCPUs (AMD EPYC), summing to 20 min.", "Together these used 11 vCPU-hours.", "These runs were for 4 cuts of its faces together."]}}